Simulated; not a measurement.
{"formula": "Sr2GeSe4", "space_group": "Ama2", "property": "point defect", "of": {"defect": "Se vacancy", "site": ["Se", "8c", 0.0605, 0.2828, 0.1435]}, "method": {"name": "DD-RSH-CAM supercell at one k-point, with the atoms held where r²SCAN+rVV10 left them after a search in PBEsol, and corrected for its size", "program": "VASP 6.6.1, with our DFT code for the band gap and the permittivities, and pydefect 0.10.1 for the correction", "known_error": "Seven anion vacancies' levels were 0.2 eV from measured ones on average."}, "notes": ["The remaining notes are on the crystal's structure and ground state.", "The gap in r²SCAN+rVV10 is typically 20 to 30% too narrow, by our tests."], "caution": "Some of these results are doubtful; see the notes after them.", "structure": {"cell": {"a": 10.277, "b": 10.537, "c": 7.426}, "sites": [["Sr", "4a", 0, 0, 0], ["Sr", "4b", 0.25, 0.1921, 0.4456], ["Ge", "4b", 0.25, 0.2749, 0.9635], ["Se", "4b", 0.25, 0.0763, 0.8119], ["Se", "4b", 0.25, 0.4312, 0.7342], ["Se", "8c", 0.0605, 0.2828, 0.1435]], "relaxed_in": "r²SCAN+rVV10", "starting_structure": "a measured one from the Crystallography Open Database"}, "values": {"host_band_gap_eV": 3.29, "stable_charges": [2, 1, 0], "further_charges_may_be_stable": true, "transition_levels": [{"charges": "+2/+1", "above_valence_band_eV": 1.2, "below_conduction_band_eV": 2.09}, {"charges": "+1/0", "above_valence_band_eV": 1.32, "below_conduction_band_eV": 1.97}]}, "ground_state": {"method": "r²SCAN+rVV10", "program": "our DFT code", "energy_above_hull_meV_per_atom": 0, "magnetic_order": "none"}, "notes_on_the_results": {"notes": ["Charges from +2 to 0 were calculated, in a supercell of 56 atoms whose images lie 12.7 Å apart. There, at one mean-value k-point, away from Γ, VASP relaxed seven defect structures with PBEsol, and then, with r²SCAN+rVV10, the best at each charge that the defect held. A relaxation stops, often at its first step in the second functional, once it is predicted to gain under 4 meV more in the first or 8 meV in the second, and that gain is counted. One that runs out of steps may have up to 50 meV left. The size correction (after Kumagai and Oba) uses a static permittivity of 10.8 to 11.2 by axis. Of three sites it is on the one that is lowest at a charge of +2, by 0.03 and 0.24 eV in PBEsol. Its other charges were started only there, and on another site its levels may differ.", "VASP then ran DD-RSH-CAM on three of the defect's structures and on the perfect cell, with the atoms held. Those are the states that were stable in r²SCAN or might become so, and the hybrid hasn't tested any other charge. The valence-band top is the perfect cell's highest level, moved by r²SCAN's step from its k-point to the true top, and the gap of 3.3 eV is DD-RSH-CAM's by our DFT code. DD-RSH-CAM's share of exact exchange falls from 100% at short range to 18% at long range, which is the inverse of the crystal's electronic permittivity, and is half way between at 0.4 Å.", "As the Fermi level rises through the gap, the defect's charge seems to go from +2 to +1, then 0. (+2/+1) lies 1.20 eV above the valence-band top and 2.09 eV below the conduction-band bottom. (+1/0) lies 1.32 eV above the valence-band top and 1.97 eV below the conduction-band bottom. No negative state was found to be stable in the gap.", "Counting from the valence-band top, the study from r²SCAN+rVV10's energies, in HSE06's gap of 2.7 eV, has (+2/+1) at 0.70 eV; (+1/0) at 0.88 eV. That puts (+2/+1) 2.00 eV and (+1/0) 1.83 eV below HSE06's conduction-band bottom.", "At a charge of +2, its nearest Ge (at first 2.36 Å away) moves about 0.7 Å outwards. At a charge of +1, with one unpaired electron and 76% of the atoms' spin on one Ge and two Se, its nearest Ge (at first 2.36 Å away) moves about 0.1 Å outwards. At a charge of 0, its nearest Ge (at first 2.36 Å away) moves about 0.3 Å inwards.", "No run was made at a negative charge, since the search stops where PBEsol shows no level of the defect's own for more electrons, so such a state isn't ruled out.", "The study in r²SCAN has these doubts, which the hybrid hasn't tested. A separate search, for the crystal's doping limits, found this defect lower, with a formation energy at the valence-band top of 6.32 eV at a charge of −2, though perhaps on another site. So a stable charge or a level may be missing or wrong here.", "The charge +1 is stable by only 0.06 eV, which is within this method's error, so it may not be stable at all."]}, "run_times": {"this_property": ["Our DFT code, r²SCAN DFPT permittivity and Born charges with their ground state (14 atoms, 48 k-points, further k-points of its own for the field's response): 40 s on 16 vCPUs (AMD EPYC).", "Our DFT code, RPA@r²SCAN dielectric matrix at one q-point with its ground state (14 atoms, 3 k-points, 1,677 empty bands, 150 eV screening cutoff): 95 s on 16 vCPUs (AMD EPYC).", "Our DFT code, DD-RSH-CAM single point (14 atoms, 32 k-points): 2.6 min on 16 vCPUs (AMD EPYC).", "Our DFT code, DD-RSH-CAM's screened stand-in single point with band energies (14 atoms, 32 k-points, bands at 1 k-point): 2.8 min on 16 vCPUs (AMD EPYC).", "Our DFT code, r²SCAN single point, 2 runs (14 atoms): 21 s (32 k-points) and 46 s (96 k-points) on 4 vCPUs (Intel Xeon Platinum 8488C).", "Our DFT code, r²SCAN single point with band energies (14 atoms, 32 k-points, bands at 54 k-points): 19 s on 16 vCPUs (AMD EPYC).", "Our DFT code, r²SCAN single point with band energies, 2 runs (14 atoms): 19 s (32 k-points, bands at 8 k-points) and 31 s (63 k-points, bands at 4 k-points) on 4 vCPUs (AMD EPYC).", "Our DFT code, HSE06 single point with band energies (14 atoms, 32 k-points, bands at 1 k-point): 2.8 min on 16 vCPUs (AMD EPYC).", "Our DFT code, r²SCAN DFPT Γ-point phonons, permittivity and Born charges with their ground state (14 atoms, 48 k-points, further k-points of its own for the field's response): 1.7 min on 16 vCPUs (AMD EPYC).", "pydefect, finite-size charge corrections, 10 runs: 2 to 3 s each on 4 vCPUs, summing to 22 s.", "Its runs, timed or not, include those on the perfect crystal, and the semilocal search for the defect's structures."]}}